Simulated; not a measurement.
{"formula": "FrK2H3", "space_group": "P-3m1", "property": "spin–orbit splittings at the band edges", "method": {"name": "r²SCAN with spin–orbit coupling", "program": "dft", "known_error": "In our tests on 11 semiconductors with no atom heavier than tellurium, r²SCAN's split-off energies were typically 5% under the measured ones (in Carrier and Wei, arXiv:cond-mat/0403409), while its gaps are usually too narrow, and its spin splittings have had only one test against measurement (Sakano et al., arXiv:1205.3005)."}, "notes": ["The bands, and so the gap, were made self-consistent with spin–orbit coupling, with no atom moved.", "The crystal has an inversion, which with time reversal keeps every level twofold, so no band's spins are split.", "The remaining notes are on the crystal's structure and ground state.", "Nearly all the compounds of Fr from which the hull is built are copies of like elements' compounds, so a missing competing phase is likelier than usual.", "The gap in r²SCAN+rVV10 is typically 20 to 30% too narrow, by our tests."], "structure": {"cell": {"a": 4.143, "c": 10.304}, "sites": [["Fr", "1a", 0, 0, 0], ["K", "2d", "1/3", "2/3", 0.3472], ["H", "1b", 0, 0, 0.5], ["H", "2d", "1/3", "2/3", 0.8031]], "relaxed_in": "r²SCAN+rVV10", "starting_structure": "a guess, made by putting other elements into another crystal's structure, with its cell estimated from like compounds, by learned potentials and a fit to DFT's volumes"}, "values": {"r²SCAN_gap_without_the_coupling_eV": 2.72, "r²SCAN_gap_with_the_coupling_eV": 2.71, "valence_top_at": "A", "conduction_bottom_at": "L", "valence_spin_splitting_meV": 0, "valence_spin_splitting_coefficient_α_eV_Å": 0, "conduction_spin_splitting_meV": 0, "conduction_spin_splitting_coefficient_α_eV_Å": 0}, "ground_state": {"method": "r²SCAN+rVV10", "program": "dft", "energy_above_hull_meV_per_atom": 19, "magnetic_order": "none"}, "notes_on_the_results": {"notes": ["Without the coupling, neither edge is a threefold level that lies clear of the other bands, so no split-off energy is given."]}, "run_times": {"this_property": ["r²SCAN single point, 2 runs (6 atoms): 5 s (243 k-points) and 9 s (72 k-points) on 4 vCPUs (Intel Xeon).", "r²SCAN single point with band energies, 2 runs (6 atoms, 72 k-points): 5 s (bands at 59 k-points) and 5 s (bands at 11 k-points) on 4 vCPUs (Intel Xeon).", "r²SCAN+SOC single point with band energies (6 atoms, 72 k-points, with a search for the band edges over many further k-points): 40 s on 16 vCPUs (Intel Xeon).", "Together these used 12 vCPU-minutes."]}}